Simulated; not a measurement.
{"material": "YB₁₂ on diamond(001)", "family": "contacts to diamond", "design": {"semiconductor": "diamond", "face": "(001)", "contact": "YB12", "termination": null}, "name": "YB₁₂ on diamond(001)", "semiconductor": "diamond", "semiconductor_face": "(001)", "contact": "YB12", "contact_structure": "relaxed from COD 2310102", "contact_space_group": "Fm-3m", "spin": "none, so any magnetic order is left out", "terminating_element": null, "segregated_element": null, "method": "Periodic cells of alternating semiconductor and contact, each with two interfaces and its own orientation of the contact, which takes the strain. The learned potential PET-MAD chose each cell's endings and arrangement. Our DFT code then relaxed all but the semiconductor's middle in r²SCAN (PAW, 480 eV). A barrier joins r²SCAN's Fermi level to the bulk's HSE06 band edges through the electrostatic potential in that middle, with spin–orbit coupling in the valence edge. It and the interface energy are means of the cell's two interfaces. The interface energy is against the bulk semiconductor and the strained contact, whose strain energy is the learned potential's, at the chemical potentials given, and against the pure element for any added atoms. A relaxation has settled once its forces are under 0.12 eV/Å and the next step promises under 0.03 eV, or once they are under 0.35 eV/Å and two steps have gained under 0.03 eV.", "check_against_measurements": {"summary": "This method failed its comparison with measurements on such contacts. Against published hole barriers of 38 contacts on bare or terminated diamond, it was 0.62 eV off (root mean square), and 0.31 eV too high on average. The difference between two contacts or terminations was 0.66 eV off, which ties with the 0.67 eV of predicting none. Compounds and interface energies are unchecked. That comparison came before terminated faces were made to keep their order, and a rerun of most of those cases was no better. The calculated gap is 5.30 eV, against a measured 5.47 (as quoted by Baumann and Nemanich, Journal of Applied Physics 83, 2072, 1998). So these values are this method's, and aren't known to be a real contact's.", "properties": {}}, "notes": ["with one cell, the barrier is that of the arrangement found, and another search could give a different one", "every interface is clean and at 0 K; the search lets the outer 3 to 4 Å of each crystal mix, which for a reactive metal can take up most or all of the contact, as that may be only 11 Å thick", "the search is short and can miss the lowest arrangement, and the barriers have no image lowering or band bending", "the k-mesh is shifted to leave out the zone's centre, so states at a band's very edge aren't sampled; a negative barrier means that the Fermi level lies in the band, and its size is rough", "VASP supplied the band edges' small steps from the k-mesh to the true extrema, and the spin–orbit shift"], "electron_barrier_eV": 4.5, "hole_barrier_eV": 0.8, "hse06_band_gap_eV": 5.3, "interface_energy_J_per_m2": 2.0, "values_are": "means over the cells", "cells_without_a_result": 0, "barrier_standard_error_eV": 0.14, "barrier_standard_error_is": "from the 0.14 eV by which such a contact's cells usually scatter", "chemical_potentials_against_the_elements_eV": {"C": 0.0, "Y": -1.74, "B": -0.14}, "cells": [{"contact_face": "(100)", "contact_strains_percent": [-4.9, -4.9], "area_angstrom2": 25.4, "formula": "C84B48Y4", "electron_barrier_eV": 4.5, "hole_barrier_eV": 0.8, "interface_energy_J_per_m2": 2.0, "k_mesh": [6, 6, 1], "largest_force_eV_per_angstrom": 0.233, "relaxation_settled": true, "thickest_mixed_layer_angstrom": 0.0, "contact_atoms": 52, "contact_atoms_over_3.6_angstrom_from_the_semiconductors": 34, "structure_from_the_learned_potential": {"lattice_angstrom": [[5.035, 0.0, 0.0], [0.0, 5.035, 0.0], [-0.003, 0.011, 34.598]], "species": ["B", "B", "B", "B", "Y", "B", "B", "B", "B", "B", "B", "B", "B", "C", "C", "C", "C", "C", "C", "C", "C", "C", "C", "C", "C", "C", "C", "C", "C", "C", "C", "C", "C", "C", "C", "C", "C", "C", "C", "C", "C", "C", "C", "C", "C", "C", "C", "C", "C", "C", "C", "C", "C", "C", "C", "C", "C", "C", "C", "C", "C", "C", "C", "C", "C", "C", "C", "C", "C", "C", "C", "C", "C", "C", "C", "C", "C", "C", "C", "C", "C", "C", "C", "C", "C", "C", "C", "C", "C", "C", "C", "C", "C", "C", "C", "C", "C", "B", "B", "B", "B", "B", "B", "B", "B", "Y", "B", "B", "B", "B", "B", "B", "B", "B", "B", "B", "B", "Y", "B", "B", "B", "B", "B", "B", "B", "B", "B", "B", "B", "B", "Y", "B", "B", "B", "B", "B"], "cartesian_positions_angstrom": [[3.3, 3.284, -12.868], [1.741, 1.727, -12.871], [3.44, 1.582, -12.798], [1.602, 3.433, -12.799], [5.036, -0.012, -11.597], [4.194, 2.508, -11.518], [0.848, 2.502, -11.521], [2.53, 4.195, -11.508], [2.509, 0.82, -11.51], [3.436, 3.424, -10.244], [1.606, 1.589, -10.248], [1.708, 3.332, -10.198], [3.332, 1.681, -10.203], [4.194, 3.761, -8.877], [0.844, 1.249, -8.882], [0.875, 3.743, -8.867], [4.158, 1.272, -8.872], [3.865, -0.003, -8.052], [1.176, 5.02, -8.05], [1.151, 2.495, -7.99], [3.88, 2.516, -7.988], [2.521, 5.031, -7.217], [2.514, 2.509, -7.195], [5.039, 5.028, -7.06], [5.033, 2.509, -7.018], [2.518, 1.248, -6.286], [2.516, 3.773, -6.282], [5.033, 1.244, -6.178], [5.034, 3.774, -6.186], [1.27, 1.26, -5.343], [3.76, 1.253, -5.34], [3.767, 3.777, -5.344], [1.272, 3.78, -5.343], [3.762, 2.518, -4.451], [1.272, 2.52, -4.453], [1.273, 0.0, -4.451], [3.764, 5.029, -4.452], [2.518, 2.518, -3.561], [2.518, 0.0, -3.561], [0.0, 2.518, -3.561], [0.0, 0.0, -3.561], [2.518, 3.777, -2.67], [2.518, 1.259, -2.67], [0.0, 3.777, -2.67], [0.0, 1.259, -2.67], [3.777, 1.259, -1.78], [3.777, 3.777, -1.78], [1.259, 1.259, -1.78], [1.259, 3.777, -1.78], [3.777, 2.518, -0.89], [3.777, 5.036, -0.89], [1.259, 2.518, -0.89], [1.259, 5.036, -0.89], [0.0, 0.0, 0.0], [0.0, 2.518, 0.0], [2.518, 0.0, 0.0], [2.518, 2.518, 0.0], [0.0, 1.259, 0.89], [0.0, 3.777, 0.89], [2.518, 1.259, 0.89], [2.518, 3.777, 0.89], [1.259, 3.777, 1.78], [1.259, 1.259, 1.78], [3.777, 3.777, 1.78], [3.777, 1.259, 1.78], [1.259, 0.0, 2.67], [1.259, 2.518, 2.67], [3.777, 0.0, 2.67], [3.777, 2.518, 2.67], [2.518, 2.518, 3.561], [2.518, 0.0, 3.561], [5.036, 2.518, 3.561], [5.036, 0.0, 3.561], [2.515, 1.242, 4.448], [2.513, 3.79, 4.447], [-0.004, 3.795, 4.451], [5.031, 1.245, 4.452], [1.26, 1.244, 5.338], [3.768, 3.789, 5.338], [1.257, 3.792, 5.336], [3.769, 1.242, 5.34], [3.76, 2.516, 6.18], [1.255, 2.52, 6.177], [1.262, 0.002, 6.285], [3.773, 5.031, 6.286], [5.025, 2.521, 7.009], [2.507, 2.515, 7.053], [0.001, 5.035, 7.189], [2.519, 5.031, 7.214], [5.024, 1.371, 7.977], [0.006, 3.668, 7.988], [2.513, 1.342, 8.047], [2.522, 3.684, 8.047], [1.232, 1.645, 8.858], [3.796, 3.388, 8.858], [3.783, 1.681, 8.87], [1.257, 3.356, 8.871], [0.821, 0.815, 10.185], [4.21, 4.216, 10.185], [4.116, 0.91, 10.232], [0.918, 4.123, 10.236], [1.684, 5.028, 11.496], [3.346, 0.013, 11.495], [5.026, 1.677, 11.506], [0.004, 3.365, 11.51], [2.516, 2.518, 11.588], [4.108, 4.116, 12.784], [0.92, 0.925, 12.785], [0.777, 4.26, 12.858], [4.256, 0.776, 12.859], [1.738, 1.736, 14.01], [3.294, 3.298, 14.009], [1.584, 3.446, 14.081], [3.446, 1.587, 14.085], [0.842, 2.517, 15.364], [2.513, 4.189, 15.362], [2.513, 0.844, 15.366], [5.032, 5.034, 15.366], [4.186, 2.519, 15.364], [3.448, 3.454, 16.643], [1.58, 1.584, 16.643], [3.286, 1.748, 16.721], [1.745, 3.287, 16.725], [4.261, 4.263, 17.866], [0.769, 0.771, 17.866], [4.099, 0.932, 17.941], [0.93, 4.101, 17.946], [3.36, 0.001, 19.223], [5.028, 1.669, 19.224], [5.032, 3.36, 19.226], [2.514, 2.515, 19.223], [1.669, 5.032, 19.227], [0.924, 0.93, 20.504], [4.1, 4.105, 20.502], [0.774, 4.254, 20.577], [4.251, 0.776, 20.58]]}, "structure_relaxed_in_r2scan": {"lattice_angstrom": [[5.035, 0.0, 0.0], [0.0, 5.035, 0.0], [0.001, 0.003, 34.637]], "species": ["B", "B", "B", "B", "Y", "B", "B", "B", "B", "B", "B", "B", "B", "C", "C", "C", "C", "C", "C", "C", "C", "C", "C", "C", "C", "C", "C", "C", "C", "C", "C", "C", "C", "C", "C", "C", "C", "C", "C", "C", "C", "C", "C", "C", "C", "C", "C", "C", "C", "C", "C", "C", "C", "C", "C", "C", "C", "C", "C", "C", "C", "C", "C", "C", "C", "C", "C", "C", "C", "C", "C", "C", "C", "C", "C", "C", "C", "C", "C", "C", "C", "C", "C", "C", "C", "C", "C", "C", "C", "C", "C", "C", "C", "C", "C", "C", "C", "B", "B", "B", "B", "B", "B", "B", "B", "Y", "B", "B", "B", "B", "B", "B", "B", "B", "B", "B", "B", "Y", "B", "B", "B", "B", "B", "B", "B", "B", "B", "B", "B", "B", "Y", "B", "B", "B", "B", "B"], "cartesian_positions_angstrom": [[3.239, 3.232, -12.882], [1.797, 1.8, -12.882], [3.474, 1.556, -12.738], [1.562, 3.476, -12.738], [5.036, -0.002, -11.521], [4.203, 2.534, -11.487], [0.833, 2.499, -11.487], [2.54, 4.213, -11.488], [2.497, 0.819, -11.488], [3.424, 3.432, -10.231], [1.612, 1.6, -10.231], [1.714, 3.326, -10.176], [3.322, 1.706, -10.175], [4.203, 3.777, -8.871], [0.833, 1.256, -8.87], [0.862, 3.764, -8.868], [4.172, 1.266, -8.865], [3.862, 0.0, -8.044], [1.17, 5.03, -8.046], [1.154, 2.512, -7.99], [3.883, 2.522, -7.991], [2.515, 5.035, -7.221], [2.519, 2.51, -7.201], [5.034, 5.037, -7.05], [5.036, 2.515, -7.018], [2.519, 1.252, -6.281], [2.516, 3.776, -6.289], [5.035, 1.253, -6.177], [5.036, 3.78, -6.185], [1.271, 1.257, -5.338], [3.763, 1.256, -5.336], [3.764, 3.781, -5.346], [1.271, 3.782, -5.344], [3.763, 2.522, -4.452], [1.272, 2.522, -4.452], [1.273, -0.001, -4.45], [3.762, 5.032, -4.45], [2.518, 2.518, -3.561], [2.518, 0.0, -3.561], [0.0, 2.518, -3.561], [0.0, 0.0, -3.561], [2.518, 3.777, -2.67], [2.518, 1.259, -2.67], [0.0, 3.777, -2.67], [0.0, 1.259, -2.67], [3.777, 1.259, -1.78], [3.777, 3.777, -1.78], [1.259, 1.259, -1.78], [1.259, 3.777, -1.78], [3.777, 2.518, -0.89], [3.777, 5.036, -0.89], [1.259, 2.518, -0.89], [1.259, 5.036, -0.89], [0.0, 0.0, 0.0], [0.0, 2.518, 0.0], [2.518, 0.0, 0.0], [2.518, 2.518, 0.0], [0.0, 1.259, 0.89], [0.0, 3.777, 0.89], [2.518, 1.259, 0.89], [2.518, 3.777, 0.89], [1.259, 3.777, 1.78], [1.259, 1.259, 1.78], [3.777, 3.777, 1.78], [3.777, 1.259, 1.78], [1.259, 0.0, 2.67], [1.259, 2.518, 2.67], [3.777, 0.0, 2.67], [3.777, 2.518, 2.67], [2.518, 2.518, 3.561], [2.518, 0.0, 3.561], [5.036, 2.518, 3.561], [5.036, 0.0, 3.561], [2.52, 1.244, 4.45], [2.514, 3.791, 4.452], [-0.001, 3.79, 4.451], [5.031, 1.246, 4.451], [1.261, 1.248, 5.335], [3.772, 3.786, 5.339], [1.258, 3.788, 5.343], [3.773, 1.247, 5.346], [3.768, 2.518, 6.186], [1.263, 2.515, 6.182], [1.264, 0.004, 6.282], [3.768, 5.03, 6.285], [5.034, 2.518, 7.018], [2.514, 2.517, 7.055], [-0.0, 5.035, 7.195], [2.515, 5.034, 7.223], [5.029, 1.362, 7.988], [0.004, 3.674, 7.989], [2.512, 1.343, 8.047], [2.523, 3.69, 8.048], [1.246, 1.657, 8.865], [3.789, 3.378, 8.868], [3.773, 1.683, 8.868], [1.26, 3.353, 8.868], [0.811, 0.806, 10.175], [4.225, 4.231, 10.176], [4.12, 0.907, 10.229], [0.916, 4.131, 10.229], [1.697, 5.015, 11.486], [3.339, 0.022, 11.486], [5.018, 1.686, 11.485], [0.018, 3.352, 11.485], [2.518, 2.519, 11.521], [4.077, 4.081, 12.737], [0.96, 0.956, 12.737], [0.718, 4.314, 12.879], [4.318, 0.723, 12.879], [1.797, 1.796, 13.964], [3.24, 3.241, 13.963], [1.552, 3.483, 14.105], [3.485, 1.554, 14.105], [0.837, 2.512, 15.362], [2.525, 4.2, 15.36], [2.513, 0.837, 15.36], [5.036, 5.037, 15.395], [4.2, 2.526, 15.362], [3.486, 3.486, 16.641], [1.551, 1.551, 16.64], [3.231, 1.805, 16.772], [1.806, 3.232, 16.772], [4.323, 4.324, 17.862], [0.714, 0.713, 17.862], [4.069, 0.969, 17.994], [0.968, 4.069, 17.994], [3.355, 0.007, 19.274], [5.03, 1.682, 19.272], [5.044, 3.355, 19.272], [2.519, 2.519, 19.239], [1.682, 5.03, 19.274], [0.966, 0.968, 20.529], [4.071, 4.069, 20.529], [0.722, 4.316, 20.672], [4.315, 0.722, 20.672]]}}], "run_times": ["structure search with the learned potential PET-MAD, 4 runs (136 to 280 atoms): 565 to 1,349 s each on 16 vCPUs (AMD EPYC, Intel Xeon).", "r²SCAN relaxation in our DFT code (136 atoms): 467 s on 16 vCPUs (AMD EPYC).", "r²SCAN single point in our DFT code (136 atoms): 276 s on 16 vCPUs (AMD EPYC)."]}